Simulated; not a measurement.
{"formula": "Lu2O3", "space_group": "Ia-3", "property": "phonon spectrum", "method": {"name": "harmonic phonons by finite displacements in r²SCAN", "program": "The DFT code for the forces and phonopy 4.13 for the interpolation, with our own scripts for the force constants and sums", "known_error": "In our tests of r²SCAN on insulators without moments, the highest optical frequency at Γ, without any longitudinal shift, was typically 1.3% from the measured one (91 crystals) and the entropy at 298 K 1.2% (62), with nine in ten within about 6 and 4%, but one soft polar mode was 30% too low."}, "notes": ["The force constants are from frozen waves at 3 distinct wavevectors, on a superlattice that is at least 17 Å across.", "The LO–TO splitting is from Born charges and ε∞ found by perturbation theory with r²SCAN.", "The optical frequencies at Γ are without the shift of the longitudinal modes.", "The sums over the modes are given whether or not the crystal survives to each temperature, and leave out anharmonicity and thermal expansion.", "An instability between the calculated wavevectors could be missed, as could a weak one to a uniform strain.", "The Debye temperature is that of a Debye spectrum with the same mean frequency, and can lie far from the usual one, which rests on the sound waves.", "The dispersion's lines are in the reciprocal axes of the conventional cell, and run from Γ up to the wave that doubles the primitive cell. A point with * is interpolated, which is least sure for the lowest branches, and can make a real mode imaginary. At ζ = 0 the longitudinal modes have their shift for that direction. Only the lowest and the highest modes are listed, and … stands for the rest.", "The remaining notes are on the crystal's structure and ground state.", "The gap in r²SCAN is typically 20 to 30% too narrow, by our tests."], "caution": "The crystal's structure or ground state is in some doubt; see the notes after the results.", "values": {"has_imaginary_modes": false, "highest_frequency_cm-1": 623, "optical_frequencies_at_gamma_cm-1": [83, 89, 89, 89, 96, 96, 97, 97, 97, 101, 101, 101, 113, 113, 113, 116, 124, 124, 124, 130, 130, 130, 134, 134, 134, 143, 143, 143, 145, 145, 172, 174, 174, 174, 177, 177, 179, 179, 179, 179, 179, 179, 216, 216, 216, 286, 286, 286, 316, 320, 320, 320, 324, 324, 324, 334, 334, 334, 335, 335, 335, 344, 344, 364, 364, 364, 364, 364, 364, 371, 371, 372, 372, 372, 374, 393, 393, 393, 401, 401, 404, 404, 417, 417, 417, 429, 429, 429, 447, 453, 453, 453, 458, 483, 483, 483, 495, 495, 495, 513, 513, 513, 527, 543, 543, 543, 572, 572, 572, 588, 595, 595, 603, 603, 615, 615, 615], "highest_longitudinal_frequency_at_gamma_cm-1": 617, "frequencies_at_zone_boundary_cm-1": {"N": [55, 55, 66, 66, 80, 80, 92, 92, 93, 93, 98, 98, 103, 103, 106, 106, 116, 116, 117, 117, 119, 119, 122, 122, 127, 127, 129, 129, 139, 139, 144, 144, 157, 157, 167, 167, 172, 172, 186, 186, 190, 190, 197, 197, 199, 199, 204, 204, 289, 289, 302, 302, 309, 309, 311, 311, 318, 318, 329, 329, 333, 333, 339, 339, 348, 348, 357, 357, 363, 363, 371, 371, 375, 375, 387, 387, 391, 391, 395, 395, 404, 404, 409, 409, 415, 415, 423, 423, 425, 425, 434, 434, 458, 458, 476, 476, 489, 489, 494, 494, 506, 506, 508, 508, 532, 532, 544, 544, 568, 568, 580, 580, 593, 593, 596, 596, 615, 615, 619, 619], "H": [77, 77, 77, 77, 77, 84, 84, 84, 84, 91, 92, 92, 93, 93, 93, 105, 105, 105, 105, 105, 126, 126, 126, 131, 137, 137, 137, 146, 146, 146, 150, 150, 150, 153, 169, 169, 169, 173, 173, 173, 186, 186, 190, 190, 202, 207, 207, 207, 279, 285, 285, 297, 297, 297, 308, 308, 308, 325, 325, 325, 333, 333, 343, 343, 343, 348, 348, 356, 356, 356, 378, 378, 378, 385, 387, 387, 387, 390, 390, 400, 409, 409, 409, 415, 415, 415, 424, 424, 424, 438, 438, 438, 442, 443, 477, 477, 495, 495, 495, 505, 505, 505, 510, 510, 525, 525, 525, 580, 580, 580, 583, 585, 585, 585, 594, 594, 594, 623, 623, 623]}, "dispersion_cm-1": {"(ζ, 0, 0)": {"ζ = 0": [0, 0, 0, 83, 89, 89, 89, 96, 96, 97, 97, 97, 101, 101, 101, 113, 113, 113, 116, 124, 124, 124, 130, 130, 131, 134, 134, 134, 143, 143, 143, "…", 588, 595, 595, 603, 603, 615, 615, 615, 617], "ζ = 1/2*": [45, 46, 79, 80, 82, 86, 87, 87, 92, 92, 95, 96, 98, 100, 102, "…", 601, 608, 618, 620, 622], "ζ = 1": [77, 77, 77, 77, 77, 84, 84, 84, 84, 91, 92, 92, 93, 93, 93, 105, 105, 105, 105, 105, 126, 126, 126, 131, 137, 137, 137, 146, 146, 146, 150, 150, 150, 153, "…", 580, 580, 580, 583, 585, 585, 585, 594, 594, 594, 623, 623, 623]}, "(ζ, ζ, 0)": {"ζ = 0": [0, 0, 0, 83, 89, 89, 89, 96, 96, 97, 97, 97, 101, 101, 101, 113, 113, 113, 116, 124, 124, 124, 130, 130, 131, 134, 134, 134, 143, 143, 143, "…", 588, 595, 595, 603, 603, 615, 615, 615, 617], "ζ = 1/4*": [30, 33, 58, 76, 83, 84, 88, 93, 94, 95, 100, 100, 104, 104, 105, 105, "…", 600, 614, 616, 618, 618], "ζ = 1/2": [55, 55, 66, 66, 80, 80, 92, 92, 93, 93, 98, 98, 103, 103, 106, 106, 116, 116, 117, 117, 119, 119, 122, 122, 127, 127, 129, 129, 139, 139, "…", 581, 581, 593, 593, 596, 596, 615, 615, 619, 619]}, "(ζ, ζ, ζ)": {"ζ = 0": [0, 0, 0, 83, 89, 89, 89, 96, 96, 97, 97, 97, 101, 101, 101, 113, 113, 113, 116, 124, 124, 124, 130, 130, 131, 134, 134, 134, 143, 143, 143, "…", 588, 595, 595, 603, 603, 615, 615, 615, 617], "ζ = 1/2*": [65, 65, 65, 65, 67, 67, 67, 67, 103, 103, 103, 103, 112, 112, 112, 112, 115, 115, 115, 115, 123, 123, 123, 123, 136, 136, 136, 136, 142, 142, 142, 142, 146, 146, 146, 146, 184, 184, 184, 184, 193, 193, 193, 193, 202, 202, 202, 202, 303, 303, 303, 303, 306, 306, 306, 306, 328, 328, 328, 328, "…", 507, 507, 507, 507, 538, 538, 538, 538, 574, 574, 574, 574, 594, 594, 594, 594, 617, 617, 617, 617], "ζ = 1": [77, 77, 77, 77, 77, 84, 84, 84, 84, 91, 92, 92, 93, 93, 93, 105, 105, 105, 105, 105, 126, 126, 126, 131, 137, 137, 137, 146, 146, 146, 150, 150, 150, 153, "…", 580, 580, 580, 583, 585, 585, 585, 594, 594, 594, 623, 623, 623]}}, "density_of_states": {"bin_width_cm-1": 40, "percent_of_modes": [0, 4, 13, 11, 9, 3, 0, 7, 9, 10, 10, 3, 7, 3, 6, 3]}, "mean_frequency_cm-1": 313, "mean_frequency_by_element_cm-1": {"Lu": 143, "O": 426}, "debye_temperature_of_the_mean_frequency_K": 600, "widest_gap_cm-1": 63, "branch_groups": [{"branches": 48, "range_cm-1": [0, 216], "kinetic_energy_percent": {"Lu": 96}}, {"branches": 56, "range_cm-1": [279, 513], "kinetic_energy_percent": {"O": 97}}, {"branches": 16, "range_cm-1": [525, 623], "kinetic_energy_percent": {"O": 98}}], "zero_point_energy_meV_per_atom": 58.2, "vibrational_free_energy_meV_per_atom": {"50 K": 58, "100 K": 56, "200 K": 45, "298 K": 26, "600 K": -69, "1000 K": -252}, "vibrational_entropy_J_per_K_mol_atoms": {"50 K": 1.7, "100 K": 6.0, "200 K": 14.7, "298 K": 22.1, "600 K": 37.5, "1000 K": 49.8}, "isochoric_heat_capacity_J_per_K_mol_atoms": {"50 K": 3.8, "100 K": 9.0, "200 K": 16.4, "298 K": 20.1, "600 K": 23.5, "1000 K": 24.4}, "isochoric_specific_heat_at_298_K_J_per_g_K": 0.253, "mean_on_site_force_constant_N_per_m": {"Lu": 261, "O": 182}, "rms_displacement_along_one_axis_at_298_K_Å": {"Lu": 0.06, "O": 0.072}, "rms_displacement_along_one_axis_at_0_K_Å": {"Lu": 0.028, "O": 0.053}}, "measured": ["The measured heat capacity is 20.36 J/(K·mol of atoms), at 298 K (quoted by the CRC Handbook of Chemistry and Physics, 2000).", "The measured standard entropy is 21.99 J/(K·mol of atoms), at 298 K (quoted by Zhang, thesis, 2016).", "The measured highest Raman-active phonon that isn't an LO mode is 612 cm⁻¹, by Raman scattering (quoted by Abrashev et al., Journal of Applied Physics, 2014).", "A measured heat capacity is at constant pressure, and so tends to lie above one at constant volume. It also includes any share of the spins and of the conduction electrons.", "A measured entropy includes any share of the spins and of the conduction electrons, and what expansion adds, which a value at a fixed volume leaves out.", "A measured frequency includes anharmonicity, which a harmonic one leaves out, and a mode that the measurement doesn't see can lie higher.", "Measured: Debye temperature 376.1 K (Mn2O3 type, polycrystal, 293 K, from elastic constants, 96% dense).", "Measured: heat capacity 101.8 J/(mol K), or 20.36 J/(K·mol of atoms) (298.15 K).", "Measured: heat capacity 101.8 J/(mol K) (298.15 K).", "Measured: standard entropy 110.04 J/(mol K) (298 K).", "Measured: standard entropy 110 J/(mol K) (298.15 K, evaluated compilation)."], "structure": {"cell": {"a": 10.358}, "sites": [["Lu", "8a", 0, 0, 0], ["Lu", "24d", 0.2831, 0, 0.25], ["O", "48e", 0.0975, 0.1417, 0.6298]], "relaxed_in": "r²SCAN", "starting_structure": "a calculated one from the Materials Project"}, "ground_state": {"method": "r²SCAN", "program": "dft", "energy_above_hull_meV_per_atom": 0, "magnetic_order": "none"}, "notes_on_the_results": {"notes": ["The zone's boundary is listed only where a wave doubles the cell. The softest mode there has 91% of its kinetic energy on Lu, and moves the atoms mostly across the wavevector. Lu moves furthest.", "The remaining notes are on the crystal's structure and ground state.", "Learned potentials relaxed some other structures of this formula and put them higher, and DFT didn't calculate them, so one may still be lower."]}, "run_times": {"this_property": ["r²SCAN single point (40 atoms, 32 k-points): 1.9 min on 4 vCPUs (Intel Xeon).", "r²SCAN single point, 48 runs: from 40 s (40 atoms, 32 k-points) to 10 min (80 atoms, 16 k-points) on 16 vCPUs, summing to 2.6 h.", "r²SCAN DFPT permittivity and Born charges with their ground state (40 atoms, 3×3×3 k-mesh): 2.3 min on 16 vCPUs (AMD EPYC).", "phonopy, phonon spectrum and thermal properties from given force constants (40 atoms): 5 s on 4 vCPUs (AMD EPYC).", "phonopy, phonon density of states from given force constants (40 atoms): 3 s on 4 vCPUs (AMD EPYC).", "phonopy, phonon dispersion from given force constants (40 atoms): 2 s on 4 vCPUs (AMD EPYC).", "Together these used 43 vCPU-hours."]}}